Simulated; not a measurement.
{"formula": "LaScPd2Si2", "space_group": "P-3m1", "property": "optical response and colour of a metal", "method": {"name": "r²SCAN", "program": "dft", "known_error": "In our tests on 21 metals, its reflectance near 633 nm missed the measured one by 4 percentage points in the median, but by 19 to 28 in copper, TiN and AuAl₂, and in an earlier test by 38 in VN."}, "notes": ["The spectrum is that of independent particles, without local fields or spin–orbit coupling. The free electrons' damping isn't calculated, but taken as 0.1 eV. The transitions between bands are smeared by 0.1 eV, and their lifetimes, which would smooth peaks and dips, are left out.", "A reflectance is a flat surface's at normal incidence, and the colour is that of its mirror reflection in daylight. They and ε are means over polarisations. The film is free-standing and has that mean ε, and the sunlight is AM1.5G. The sphere is far smaller than the wavelength, and a value for a range is a mean over photon energy. The dip is the lowest clear local minimum from 390 to 750 nm, and its place is only rough.", "r²SCAN misplaces the f levels of La, so the transitions from or to them are unreliable.", "The lowest plasmon is taken as the first energy at which ε₁ rises through zero with an ε₂ under 2, or under 5 if that zero is sharp. The strongest peak of energy loss can lie far higher. Over 8 eV ε₁ often grazes zero, so the plasmon can be many eV wide, and another zero could have counted. Its energy hasn't been tested against measurement."], "structure": {"cell": {"a": 4.32, "c": 7.181}, "sites": [["La", "1a", 0, 0, 0], ["Sc", "1b", 0, 0, 0.5], ["Pd", "2d", "1/3", "2/3", 0.3192], ["Si", "2d", "1/3", "2/3", 0.7074]], "relaxed_in": "r²SCAN", "starting_structure": "a guess, made by putting other elements into a known structure and scaling its cell"}, "values": {"unscreened_plasma_energy_of_free_electrons_eV": 4.1, "least_unscreened_plasma_energy_over_polarisations_eV": 3.76, "polarisation_of_plasmon_and_onset": "across c", "lowest_plasmon_eV": 13.6, "interband_onset_eV": null, "reflectance_percent": {"450 nm": 44, "550 nm": 42, "633 nm": 42, "650 nm": 44}, "permittivity_at_633_nm": {"ε1": 3.2, "ε2": 13}, "dip_in_reflectance": {"wavelength_nm": 600, "reflectance_percent": 40}, "interband_ε2": {"0.5 eV": 22, "0.75 eV": 24, "1 eV": 19, "1.25 eV": 14, "1.5 eV": 11, "2 eV": 12, "3 eV": 12, "5 eV": 9.4}, "colour_CIELAB": {"L*": 71, "a*": 0, "b*": -2, "C*": 2}, "sunlight_absorbed_by_an_opaque_piece_percent": 52, "daylight_through_a_10_nm_film_percent": 33, "width_of_hyperbolic_range_eV": 0.0, "absorption_of_a_small_sphere_in_water_um2_per_um3": {"400 to 700 nm": 16, "700 to 1350 nm": 8.3}, "mean_interband_ε2_from_800_to_2500_nm": 18}, "ground_state": {"method": "r²SCAN", "program": "dft", "energy_above_hull_meV_per_atom": 0, "magnetic_order": "none"}, "notes_on_the_results": {"notes": ["The free electrons' plasma energy is 4.10 eV (4.3 across c and 3.8 along c). The plasmon is given for light polarised across c, where the crystal conducts best. That polarisation's ε₁ first rises through zero at 1.37 eV, but with an ε₂ of 12 that is too damped to count as a plasmon. The lowest zero that is sharp, or has little loss, is the plasmon at 13.60 eV.", "Up to 8 eV, the mean ε₂ of the transitions between bands has local peaks of 25 at 0.7 eV, 15 at 1.8 eV and 9.8 at 4.3 eV. For light polarised across c, the ε₂ of the transitions between bands is already over 1 at 0.3 eV, the lowest energy that is looked at, so no onset is given. A clear window, in which it stays under 1 just above the plasmon, is looked for only where the plasmon lies under 5 eV.", "At 633 nm, depending on the polarisation, it reflects 39% across c and 48% along c, a contrast of 9 points.", "Between 0.5 and 5 eV, a small sphere of it in water absorbs with its most prominent peak at 1.40 eV, where its cross-section for each volume is 11 μm² per μm³ and ε is 0.72 + 12i for the polarisation that absorbs most. By 5 eV that cross-section has risen further, to 44. The sphere's plasmon needs ε₁ near −3.5 and a small ε₂.", "From 7.53 eV to 7.94 eV, ε₁ is negative for one polarisation and positive for another, and that is the widest of several such stretches. But to count as hyperbolic it has to be larger in size than ε₂ in both, and no such range is 0.05 eV wide. Within that stretch it comes nearest at 7.72 eV, where ε is −1.6 + 4.4i across c and 0.71 + 4.6i along c."]}, "run_times": {"this_property": ["r²SCAN single point with independent-particle optics (6 atoms, 600 k-points, 96 bands, k·p interpolation between the k-points): 53 s on 4 vCPUs (AMD EPYC)."]}}